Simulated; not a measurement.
{"material": "amorphous Hf₅₆Sc₂₅Si₁₁Al₈ oxide", "family": "amorphous high-κ oxides", "design": {"base": "Hf", "second": "Sc", "second_percent": 25, "third": "Al", "third_percent": 8, "fourth": "Si", "fourth_percent": 11, "nitrogen": 0}, "nominal_atomic_percent": {"Al": 2.82, "Hf": 19.75, "O": 64.73, "Sc": 8.82, "Si": 3.88}, "method": "One cell of this glass, which learned potentials quenched from the melt and DFT then relaxed. One cell's values scatter about the glass's. Springs kept the hot anions from pairing. So fast a quench leaves more disorder than a real glass has, and the composition may really crystallise or unmix. VASP then calculated the cells in r²SCAN+rVV10 at one k-point, without spin. A cell counts as relaxed if no force is over 0.15 eV/Å. A learned potential proposes how the ions follow a strain or a field, and directions in which it slides are pinned. That can leave one cell's modulus a fifth too high. The moduli are Voigt's averages, an upper bound. Neighbours are counted within 1.32 times the cation's usual distance to its three nearest anions, and their means are over the cations. The mean bond length averages each kind of bond's median. The formation energy is from the elements' crystals and molecules, whose runs had their own cutoff and k-meshes, with no correction. The electrons' responses are plain r²SCAN's. The spectrum is of independent electrons on a finer mesh, with the empty bands raised by HSE06's shift. Tauc's line is fitted where α is 30,000 to 200,000 per cm, and no gap is given where it ends well below the cells' lowest transitions. The index is at 633 nm, from ε∞ in a finite field, with that spectrum's dispersion.", "check_against_measurements": {"summary": "Against measurements on dense films and bulk glasses of oxides and oxynitrides, this method's mean error, and its root-mean-square error in a change, were: density 1% low and 5% (45 cases); Young's modulus 18% low and 21% (29 cases); index 1% high and 3% (34 cases); dielectric constant κ 3% low and 37% (76 cases); Tauc gap 13% low and 23% (31 cases, and 1 with no value). Over amorphous materials of all sorts, they were 1% high and 2% for 50 bond lengths, and 1% high and 13% for 53 coordination numbers. No formation energy or thermal conductivity was compared.", "properties": {"density": {"bar": "met", "least_change_taken_as_resolved": "12%"}, "Young's modulus": {"bar": "missed, with an error in a change of 21% (23% among films), against a bar of 11% and 64% for predicting no change", "least_change_taken_as_resolved": "26%"}, "refractive index": {"bar": "missed, with an error in a change of 4.1% among films, against a bar of 3.5% and 19% for predicting no change", "least_change_taken_as_resolved": "7%"}, "dielectric constant κ": {"bar": "missed, with an error in a change of 37% (45% among films), against a bar of 15% and 90% for predicting no change", "least_change_taken_as_resolved": "57%"}, "Tauc gap": {"bar": "missed, with an error in a change of 23%, against a bar of 9% and 39% for predicting no change", "least_change_taken_as_resolved": "26%"}, "mean bond length": {"bar": "missed, with an error in a change of 2.7% among films, against a bar of 2% and 22% for predicting no change", "least_change_taken_as_resolved": "4%"}, "mean coordination number": {"bar": "missed, with an error in a change of 13% (15% among films), against a bar of 10% and 69% for predicting no change", "least_change_taken_as_resolved": "17%"}}}, "atoms_in_the_cell": {"Al": 3, "Hf": 20, "O": 66, "Sc": 9, "Si": 4}, "density_g_per_cm3": 6.796, "youngs_modulus_gpa": 134.423, "mean_coordination": 5.806, "mean_bond_length_angstrom": 2.055, "formation_energy_ev_per_atom": -3.594, "static_dielectric_constant": 16.139, "refractive_index": 1.983, "tauc_gap_ev": 5.486, "bulk_modulus_gpa": 116.326, "shear_modulus_gpa": 51.408, "electronic_dielectric_constant": 3.825, "hse06_gap_between_levels_at_gamma_ev": 5.09, "failures": [], "structure_from_the_learned_potential": {"cubic_cell_side_angstrom": 10.886, "positions_angstrom": {"Al": [[7.326, 2.078, 3.059], [8.269, 9.597, 9.723], [3.782, 8.131, 0.109]], "Hf": [[10.094, 7.41, 9.435], [7.471, 4.014, 9.688], [2.317, 3.341, 2.659], [1.819, 5.872, 10.7], [5.895, 5.241, 7.367], [9.073, 1.502, 0.497], [2.883, 0.538, 0.526], [0.83, 2.731, 9.065], [0.307, 10.355, 9.012], [0.6, 8.392, 1.65], [0.866, 5.748, 4.044], [10.04, 4.561, 1.141], [9.858, 10.767, 3.85], [4.557, 8.328, 5.735], [9.654, 5.095, 6.987], [9.182, 3.688, 4.159], [4.168, 6.489, 2.443], [4.894, 2.863, 4.671], [2.66, 0.077, 3.552], [5.491, 9.725, 9.221]], "O": [[9.726, 9.125, 8.393], [5.436, 7.935, 10.298], [7.116, 3.688, 3.796], [2.921, 2.139, 4.385], [10.042, 3.76, 8.521], [10.501, 2.834, 0.007], [8.089, 2.129, 9.621], [8.57, 5.218, 5.285], [2.776, 5.221, 3.544], [7.121, 1.419, 7.003], [1.244, 4.519, 1.36], [0.76, 0.463, 4.552], [6.031, 3.731, 0.289], [5.422, 4.604, 5.49], [7.218, 9.412, 8.274], [1.904, 1.597, 1.942], [8.496, 5.224, 0.02], [0.558, 5.572, 5.993], [1.657, 9.303, 8.025], [1.522, 0.96, 9.933], [3.786, 5.488, 0.498], [4.255, 8.898, 7.781], [4.578, 8.323, 1.766], [4.656, 2.036, 6.432], [8.395, 7.903, 10.335], [6.028, 1.365, 4.109], [3.713, 9.845, 10.497], [0.698, 6.068, 8.825], [1.708, 9.99, 1.986], [2.808, 7.2, 6.758], [4.009, 5.092, 7.987], [6.032, 5.886, 2.256], [4.123, 2.126, 0.143], [8.884, 10.012, 5.534], [4.833, 7.0, 4.283], [10.749, 1.198, 7.894], [4.187, 0.163, 2.159], [9.044, 6.811, 7.693], [9.471, 10.847, 10.176], [5.699, 3.188, 8.539], [7.778, 4.249, 7.64], [4.503, 3.158, 2.495], [9.704, 8.866, 2.854], [10.793, 6.497, 0.476], [6.595, 1.567, 1.524], [7.431, 10.108, 3.271], [8.853, 3.06, 2.038], [5.085, 0.672, 8.643], [2.367, 7.416, 1.104], [7.838, 7.607, 4.358], [9.809, 0.489, 1.983], [9.984, 5.294, 3.034], [6.275, 6.991, 6.566], [7.302, 8.168, 1.771], [2.877, 7.393, 9.5], [0.657, 3.482, 3.951], [6.841, 10.24, 10.754], [3.449, 9.673, 4.768], [6.173, 5.575, 9.426], [9.897, 3.023, 5.972], [2.24, 4.101, 9.661], [6.175, 9.461, 5.816], [1.029, 7.533, 3.417], [8.645, 1.532, 4.172], [1.652, 3.257, 7.216], [0.382, 8.853, 10.491]], "Sc": [[0.977, 2.288, 5.609], [6.67, 5.865, 4.255], [5.97, 9.899, 1.69], [7.897, 8.386, 6.587], [4.369, 4.247, 9.857], [8.927, 2.148, 7.681], [6.847, 6.806, 0.309], [7.144, 0.158, 5.297], [2.105, 5.295, 7.492]], "Si": [[8.086, 8.583, 3.102], [5.322, 2.577, 1.168], [2.803, 8.193, 8.06], [5.644, 1.8, 7.681]]}}, "structure_relaxed_by_dft": {"cubic_cell_side_angstrom": 10.847, "positions_angstrom": {"Al": [[7.327, 2.064, 3.054], [8.24, 9.577, 9.685], [3.77, 8.098, 0.101]], "Hf": [[10.037, 7.362, 9.421], [7.492, 4.004, 9.616], [2.325, 3.329, 2.651], [1.816, 5.844, 10.665], [5.861, 5.228, 7.346], [8.959, 1.473, 0.498], [2.862, 0.531, 0.515], [0.789, 2.716, 9.071], [0.3, 10.313, 8.951], [0.602, 8.375, 1.626], [0.868, 5.729, 4.01], [9.992, 4.54, 1.15], [9.833, 10.723, 3.845], [4.56, 8.301, 5.717], [9.622, 5.061, 6.965], [9.151, 3.679, 4.157], [4.151, 6.474, 2.435], [4.917, 2.87, 4.626], [2.665, 0.101, 3.535], [5.466, 9.71, 9.194]], "O": [[9.676, 9.072, 8.349], [5.41, 7.902, 10.236], [7.063, 3.656, 3.814], [2.922, 2.145, 4.354], [9.926, 3.736, 8.534], [10.421, 2.814, 0.02], [8.02, 2.087, 9.573], [8.536, 5.209, 5.274], [2.79, 5.194, 3.542], [7.069, 1.4, 6.98], [1.22, 4.53, 1.399], [0.775, 0.471, 4.529], [6.052, 3.705, 0.274], [5.387, 4.614, 5.471], [7.189, 9.414, 8.239], [1.883, 1.603, 1.917], [8.486, 5.235, 0.008], [0.547, 5.567, 5.958], [1.642, 9.264, 7.946], [1.504, 0.949, 9.887], [3.784, 5.463, 0.506], [4.245, 8.883, 7.749], [4.579, 8.305, 1.749], [4.626, 2.041, 6.384], [8.349, 7.896, 10.31], [6.018, 1.338, 4.07], [3.682, 9.802, 10.444], [0.682, 6.009, 8.793], [1.723, 9.97, 1.956], [2.822, 7.166, 6.711], [3.975, 5.062, 8.0], [6.016, 5.856, 2.242], [4.124, 2.113, 0.124], [8.877, 9.98, 5.535], [4.828, 6.985, 4.259], [10.701, 1.204, 7.848], [4.189, 0.193, 2.135], [8.982, 6.758, 7.701], [9.454, 10.813, 10.126], [5.685, 3.186, 8.502], [7.728, 4.212, 7.566], [4.506, 3.137, 2.468], [9.695, 8.813, 2.85], [10.757, 6.485, 0.485], [6.618, 1.55, 1.506], [7.445, 10.075, 3.275], [8.798, 3.041, 2.05], [5.003, 0.685, 8.616], [2.371, 7.391, 1.101], [7.824, 7.585, 4.366], [9.723, 0.459, 1.969], [9.925, 5.283, 3.034], [6.248, 6.979, 6.548], [7.271, 8.139, 1.776], [2.851, 7.361, 9.453], [0.648, 3.474, 3.941], [6.826, 10.229, 10.729], [3.469, 9.648, 4.727], [6.179, 5.553, 9.392], [9.865, 3.027, 5.971], [2.214, 4.037, 9.698], [6.171, 9.429, 5.795], [1.073, 7.511, 3.385], [8.64, 1.529, 4.182], [1.601, 3.269, 7.221], [0.401, 8.818, 10.43]], "Sc": [[0.975, 2.278, 5.607], [6.653, 5.856, 4.247], [5.958, 9.879, 1.711], [7.903, 8.364, 6.588], [4.353, 4.195, 9.838], [8.87, 2.114, 7.636], [6.81, 6.765, 0.303], [7.123, 0.159, 5.277], [2.095, 5.281, 7.447]], "Si": [[8.076, 8.54, 3.097], [5.33, 2.554, 1.145], [2.797, 8.163, 8.015], [5.591, 1.798, 7.648]]}}, "run_times": ["melt and quench on the learned potential PET-MAD-S 1.6 (with VASP's single points, to correct its pressure), 6 runs (102 atoms): 6,053 to 8,223 s each on 4 vCPUs (AMD EPYC).", "r²SCAN+rVV10 relaxation in VASP, 6 runs (102 atoms): 467 to 1,514 s each on 16 vCPUs (AMD EPYC, Intel Xeon).", "r²SCAN response to a field in VASP, 4 runs (102 atoms): 1,597 to 8,018 s each on 16 vCPUs (AMD EPYC, Intel Xeon).", "r²SCAN+rVV10 force constants in VASP, 4 runs (102 atoms): 983 to 1,136 s each on 16 vCPUs (AMD EPYC, Intel Xeon).", "r²SCAN+rVV10 elastic constants in VASP, 5 runs (102 atoms): 1,071 to 1,637 s each on 16 vCPUs (AMD EPYC).", "HSE06 levels in VASP, 4 runs (102 atoms): 271 to 306 s each on 16 vCPUs (AMD EPYC).", "r²SCAN optical spectrum in VASP, 4 runs (102 atoms): 584 to 1,031 s each on 16 vCPUs (AMD EPYC).", "r²SCAN+rVV10 elastic constants in VASP, with no result: 1,623 s on 16 vCPUs (AMD EPYC)."]}